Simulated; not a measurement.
{"material": "amorphous GeO₂", "defect": "Ir in place of Ge", "method": "These results are calculated by density functional theory, in the hybrid HSE06 unless a key names another functional. The film is modelled by 6 periodic cells, with no surface, which were chosen from 11 for a low energy and a wide gap. First the learned potential PET-MAD-S 1.6 quenched them from the melt at about 60 K/ps, with springs to keep hot anions from pairing. r²SCAN then aged each by keeping whichever of over 100 local disturbances lowered it, and r²SCAN+rVV10 relaxed it to zero stress. Plain r²SCAN then relaxed its atoms once more. Each site is a random Ge atom of a cell. The film only relaxes about the defect, and isn't melted or annealed with it, so an impurity that was there during growth may be bonded otherwise. Our plane-wave PAW DFT code relaxed each charge at fixed volume and spin, first in r²SCAN (500 eV) from distorted starts and from the neighbouring charges' structures, and then in HSE06 (450 eV) from the best of those, at the k-point (¼, ¼, ¼), with Γ too for the band edges. Spin–orbit coupling and zero-point motion are left out. Charged cells have Kumagai and Oba's correction, and vertical levels that of Gake et al., both in our own code, with the film's dielectric constants from perturbation theory in r²SCAN, at Γ in one to three of its cells.", "known_error": "In our tests, mostly on vacancies, H and main-group guests in oxides and nitrides, a site's thermodynamic level in HSE06 moved by 0.05 eV in VASP at the same structures (root mean square), by 0.2 in a cell four times as large, and by 0.2 with 60% more starts, which moved a mean of six sites by 0.1. Most hardly moved, and a few by 1 eV or more. Those starts moved HSE06's vertical levels by 0.4 eV, and formation energies in both HSE06 and r²SCAN by 0.2, apart from two sites in Si₃N₄. Where we compared them, HSE06's gaps of such cells lay from about 1.5 eV under measured ones (SiO₂ and AlN) to about 1 over (Nb₂O₅), so whether a level near an edge is in a real film's gap isn't settled.", "check_against_measurements": "In HSE06, eleven vertical levels in amorphous oxides were 0.9 eV from measured absorption, photoemission and detrapping energies (root mean square), which misses our bar of 0.6, though an absorption also has the attraction that these leave out. The error in a change was 1.2 eV, against 2.1 for predicting none. HSE06's thermodynamic levels in two silicate glasses failed against redox potentials in melts: under 80% of pairs were in order, and changes were worse than predicting none. A melt compensates each charge and these cells don't, and the errors follow the defect's charge, by about 1 eV for each unit.", "definitions": "A level is the Fermi level at which two relaxed charges are equal in energy, whatever barrier lies between them. A vertical level keeps the atoms of its first charge, and has no attraction between electron and hole. Each method's edges are its own highest filled and lowest empty levels of the same cell with nothing added. They can be tail states, and they and the film's own traps can lie on the miscoordinated atoms that a fast quench leaves. U is the level at which a charge gains an electron less that at which it loses one. It is given only at sites where every carrier is on or beside the defect, and the spin on the Ir changes in both steps with no bond between anions made or broken, so its mean needn't be the difference of the mean levels. A carrier counts as spread if under about half of it lies in a sphere of 15 atoms' volume. So small a cell can't hold a shallow, hydrogen-like state. A state with no unpaired electron is spin-restricted. Each method has its own state of each charge, which is the lowest that it found, except that one with a spread carrier has to be 0.7 eV lower to count, and one with a carrier trapped elsewhere 0.5 eV. Charges that weren't tried can be lower, as the film itself can trap further carriers. A bond is any contact within 0.45 Å of the covalent radii's sum that no third atom bridges at over 80°. Formation energies have the Fermi level at the method's own valence edge, and exchange atoms with fcc Ir and Ge. They leave out what the glass itself gained, where undoing the defect shows a gain. If the Ir held all the change, its formal valence would be the charge plus 4. An atom's spin or share is that in its Voronoi cell.", "charges_tried": ["+1", "0", "−1", "−2"], "charges_left_out_as_too_large_for_the_cell": ["−3"], "site": "2 of 6", "place_angstrom": [11.74, 3.31, 0.39], "bonds_of_the_Ge_that_was_there_in_r2scan": "O at 1.74, O at 1.76, O at 1.77, O at 1.78 Å", "the_host_cells_atoms_by_number_of_bonds_in_r2scan": {"Ge": {"4": 36}, "O": {"2": 72}}, "structure_before_relaxing_made_from_the_r2scan_host": {"lattice_angstrom": [[11.994, -0.055, -0.457], [-0.064, 13.009, -0.021], [-0.457, 0.013, 11.754]], "positions_angstrom": {"Ge1": [7.3, 2.34, 7.74], "Ge2": [1.09, 11.44, 0.11], "Ge3": [5.47, 3.15, 1.85], "Ge4": [3.83, 7.28, 7.82], "Ge5": [9.53, 8.63, 2.75], "Ge6": [8.11, 8.25, 7.25], "Ge7": [3.83, 7.45, 4.79], "Ge8": [6.72, 4.62, 4.1], "Ge9": [0.98, 6.2, 7.11], "Ge10": [3.81, 0.71, 3.23], "Ge11": [1.48, 1.6, 10.77], "Ge12": [1.47, 12.85, 5.11], "Ge13": [7.43, 9.04, 10.18], "Ge14": [3.12, 9.73, 11.31], "Ge15": [3.67, 4.79, 3.41], "Ge16": [9.01, 2.86, 5.45], "Ge17": [10.55, 12.72, -0.31], "Ge18": [7.4, 6.18, 11.47], "Ge19": [8.37, 11.04, 0.94], "Ge20": [4.8, 7.33, 10.65], "Ge21": [1.98, 1.33, 7.74], "Ge22": [4.63, 1.23, 11.28], "Ge23": [10.37, 5.74, 1.64], "Ge24": [10.98, 8.35, 5.73], "Ge25": [3.99, 10.48, 8.29], "Ge26": [5.05, 0.28, 8.36], "Ge27": [9.55, 2.2, 9.81], "Ge28": [11.16, 3.31, 3.51], "Ge29": [7.72, 5.34, 8.5], "Ge30": [1.89, 3.65, 5.6], "Ge31": [5.19, 11.58, 1.57], "Ge32": [1.78, 9.92, 6.02], "Ge33": [0.87, 13.34, 2.28], "Ge34": [10.55, 4.41, 7.74], "Ge35": [6.94, 7.78, 4.35], "O36": [7.86, 2.24, 9.4], "O37": [2.5, 1.13, 2.12], "O38": [5.7, 6.48, 11.89], "O39": [-1.41, 2.97, 9.07], "O40": [10.24, 8.97, 4.3], "O41": [6.8, 4.12, 2.42], "O42": [7.4, 3.29, 4.96], "O43": [4.49, 12.12, 3.08], "O44": [7.03, 4.07, 7.52], "O45": [4.67, 12.85, 0.51], "O46": [6.0, 2.44, 0.37], "O47": [1.86, 9.96, -0.32], "O48": [9.89, 4.22, 6.12], "O49": [8.22, 7.65, 10.91], "O50": [9.85, 2.27, 4.05], "O51": [0.22, 9.52, 6.7], "O52": [3.33, 0.41, 8.34], "O53": [7.82, 8.27, 2.91], "O54": [1.02, 1.81, 9.09], "O55": [7.39, 8.74, 5.74], "O56": [11.37, 11.22, -0.68], "O57": [2.59, 8.61, 5.21], "O58": [0.21, 3.27, 5.37], "O59": [2.58, 3.56, 4.01], "O60": [3.15, 2.06, 10.89], "O61": [9.46, 5.46, 8.6], "O62": [4.46, 10.11, 1.01], "O63": [5.26, 8.08, 3.99], "O64": [5.27, 11.62, 7.91], "O65": [11.98, 2.78, 2.06], "O66": [4.09, 4.27, 1.8], "O67": [0.99, 0.32, 6.7], "O68": [3.06, 6.42, 3.59], "O69": [5.6, 0.65, 9.97], "O70": [11.61, 5.08, 0.57], "O71": [0.65, 2.89, 11.63], "O72": [2.58, 10.77, 7.31], "O73": [4.51, 8.89, 7.85], "O74": [4.41, 6.71, 6.28], "O75": [2.59, 2.71, 6.87], "O76": [0.31, 13.44, 3.92], "O77": [5.04, 4.74, 4.51], "O78": [6.9, 11.31, 1.81], "O79": [9.74, 2.93, 11.39], "O80": [2.06, 7.32, 7.94], "O81": [3.62, 10.73, 9.97], "O82": [7.93, 9.41, 8.55], "O83": [9.83, 8.08, 7.01], "O84": [5.72, 8.79, 10.31], "O85": [9.55, 10.11, 1.82], "O86": [4.5, 6.4, 9.18], "O87": [2.08, 5.3, 6.12], "O88": [3.26, 7.99, 11.12], "O89": [7.21, 6.86, 7.81], "O90": [7.19, 5.08, 10.13], "O91": [11.65, 13.74, 0.64], "O92": [10.46, 4.89, 3.18], "O93": [1.53, 11.14, 4.8], "O94": [1.25, 11.67, 1.85], "O95": [-2.0, 0.58, 10.39], "O96": [11.81, 6.82, 5.54], "O97": [8.61, 1.74, 6.73], "O98": [5.07, 1.9, 3.04], "O99": [8.75, 5.49, 1.02], "O100": [12.15, 5.08, 7.77], "O101": [1.73, 12.87, -0.7], "O102": [9.11, 12.6, 0.67], "O103": [3.1, 0.61, 4.83], "O104": [7.48, 6.12, 4.56], "O105": [7.74, 10.5, 11.05], "O106": [5.89, 1.41, 7.34], "O107": [10.54, 7.45, 1.95], "Ir108": [11.74, 3.31, 0.39]}}, "gap_in_hse06_ev": 5.3, "gap_in_r2scan_ev": 4.03, "levels": [{"charges": "+1/0", "above_valence_edge_in_hse06_ev": 1.97, "below_conduction_edge_in_hse06_ev": 3.33, "above_valence_edge_in_r2scan_ev": 1.3}, {"charges": "0/−1", "above_valence_edge_in_hse06_ev": 4.07, "below_conduction_edge_in_hse06_ev": 1.23, "above_valence_edge_in_r2scan_ev": 3.21}, {"charges": "−1/−2", "above_valence_edge_in_hse06_ev": 4.84, "below_conduction_edge_in_hse06_ev": 0.47, "above_valence_edge_in_r2scan_ev": 3.85}], "vertical_levels": [{"from_charge": "+1", "to_charge": "0", "above_valence_edge_in_hse06_ev": 3.13, "below_conduction_edge_in_hse06_ev": 2.18}, {"from_charge": "0", "to_charge": "+1", "above_valence_edge_in_hse06_ev": 0.94, "below_conduction_edge_in_hse06_ev": 4.37}, {"from_charge": "0", "to_charge": "−1", "above_valence_edge_in_hse06_ev": 4.86, "below_conduction_edge_in_hse06_ev": 0.44}, {"from_charge": "−1", "to_charge": "0", "above_valence_edge_in_hse06_ev": 2.14, "below_conduction_edge_in_hse06_ev": 3.17}, {"from_charge": "−1", "to_charge": "−2", "above_valence_edge_in_hse06_ev": 6.13, "below_conduction_edge_in_hse06_ev": -0.82, "notes_on_hse06": ["Here it lies within the conduction band."]}, {"from_charge": "−2", "to_charge": "−1", "above_valence_edge_in_hse06_ev": 3.4, "below_conduction_edge_in_hse06_ev": 1.9}], "u_by_charge_in_hse06_ev": {"0": 2.1, "−1": 0.76}, "states_in_hse06": [{"charge": "+1", "unpaired_electrons": 0, "carriers": "on or beside the defect", "lowest_of_the_charges_tried_at_fermi_levels": "below 1.97 eV", "formation_energy_in_r2scan_ev": 3.13, "correction_included_in_hse06_ev": 0.41, "bonds_of_the_added_Ir": "O at 1.87, O at 1.87, O at 1.88, O at 2.00, O at 2.10, O at 2.12 Å", "other_minima": [{"uncorrected_energy_over_this_in_hse06_ev": 0.03, "unpaired_electrons": 2}, {"uncorrected_energy_over_this_in_hse06_ev": 1.03, "unpaired_electrons": 4}], "unpaired_electrons_tried_in_either_method": [0, 2, 4], "starts": {"HSE06": 3, "r²SCAN": 13}, "largest_force_ev_per_angstrom": 0.011, "relaxed_positions_of_atoms_that_moved_over_0.15_angstrom": {"Ge1": [6.99, 2.4, 7.47], "Ge2": [1.21, 11.61, 0.26], "Ge3": [5.84, 2.93, 2.18], "Ge7": [3.87, 7.61, 4.78], "Ge8": [7.17, 4.69, 4.28], "Ge9": [0.94, 6.1, 7.36], "Ge11": [1.71, 1.59, 10.79], "Ge15": [4.12, 4.74, 3.71], "Ge16": [9.31, 2.81, 5.62], "Ge17": [10.6, 12.69, -0.46], "Ge18": [7.33, 6.13, 11.31], "Ge19": [8.52, 11.0, 1.0], "Ge22": [4.8, 1.31, 11.38], "Ge23": [10.22, 5.61, 1.46], "Ge25": [3.82, 10.5, 8.27], "Ge26": [4.92, 0.3, 8.45], "Ge27": [9.13, 2.08, 9.99], "Ge28": [11.25, 3.18, 3.39], "Ge29": [7.65, 5.29, 8.28], "Ge31": [5.36, 11.59, 1.56], "Ge32": [1.69, 9.96, 5.89], "Ge33": [0.8, 13.84, 2.24], "Ge34": [10.72, 4.17, 8.16], "Ge35": [6.94, 8.02, 4.22], "O36": [7.77, 2.41, 9.05], "O38": [5.66, 6.39, 11.75], "O39": [-1.45, 3.25, 10.16], "O40": [10.36, 8.62, 4.23], "O41": [7.28, 3.58, 2.93], "O42": [8.52, 4.34, 5.33], "O43": [4.42, 11.98, 2.98], "O44": [6.7, 4.12, 7.38], "O45": [4.84, 12.88, 0.51], "O46": [6.24, 2.38, 0.58], "O47": [2.03, 10.1, 0.25], "O48": [10.49, 2.97, 6.92], "O50": [9.99, 2.22, 4.13], "O51": [0.25, 9.38, 6.66], "O52": [3.19, 0.41, 8.5], "O53": [7.84, 8.64, 2.86], "O56": [11.6, 11.36, -0.91], "O57": [2.53, 8.68, 5.04], "O58": [0.31, 3.51, 5.17], "O59": [2.94, 3.58, 4.24], "O60": [3.34, 2.16, 10.92], "O61": [9.4, 5.27, 8.14], "O62": [4.83, 10.11, 0.82], "O63": [5.25, 8.37, 4.03], "O64": [5.14, 11.63, 8.08], "O65": [12.05, 2.62, 1.89], "O66": [4.65, 4.23, 2.13], "O68": [3.41, 6.33, 3.67], "O70": [11.21, 4.88, 0.12], "O71": [0.9, 2.79, 11.86], "O72": [2.59, 10.85, 7.08], "O76": [0.31, 13.75, 3.93], "O77": [5.5, 4.58, 4.81], "O78": [7.07, 11.45, 1.87], "O79": [9.3, 2.46, 11.74], "O81": [3.22, 10.63, 9.89], "O83": [9.81, 8.24, 7.06], "O85": [9.76, 10.05, 1.78], "O87": [2.09, 5.26, 6.37], "O90": [7.32, 5.03, 9.97], "O91": [11.72, 13.98, 0.19], "O92": [10.54, 4.71, 2.9], "O93": [1.21, 11.18, 4.75], "O94": [0.89, 12.1, 1.9], "O95": [-2.4, 0.48, 10.3], "O96": [11.67, 6.6, 5.86], "O97": [8.07, 1.76, 6.25], "O98": [5.21, 1.64, 3.19], "O99": [8.59, 5.36, 0.89], "O100": [12.24, 4.98, 8.13], "O101": [2.04, 12.9, -0.6], "O102": [9.36, 12.51, 0.72], "O103": [3.06, 0.44, 4.83], "O104": [7.48, 6.38, 4.03], "O106": [5.59, 1.41, 7.3], "O107": [10.4, 7.3, 1.77], "Ir108": [11.54, 3.05, 0.0]}}, {"charge": "0", "unpaired_electrons": 1, "carriers": "on or beside the defect", "lowest_of_the_charges_tried_at_fermi_levels": "above 1.97 eV and below 4.07 eV", "formation_energy_in_r2scan_ev": 4.43, "bonds_of_the_added_Ir": "O at 1.95, O at 1.95, O at 1.98, O at 2.02, O at 2.05, O at 2.12 Å", "atoms_with_most_spin": [{"atom": "Ir108", "spin": 0.61}, {"atom": "O71", "spin": 0.14, "from_the_added_atom_angstrom": 2.0, "bonds": "Ge at 1.74, Ir at 1.95 Å"}, {"atom": "O79", "spin": 0.13, "from_the_added_atom_angstrom": 2.0, "bonds": "Ge at 1.75, Ir at 1.98 Å"}, {"atom": "O70", "spin": 0.11, "from_the_added_atom_angstrom": 1.9, "bonds": "Ge at 1.75, Ir at 1.95 Å"}], "unpaired_electrons_tried_in_either_method": [1, 3, 5], "starts": {"HSE06": 1, "r²SCAN": 14}, "largest_force_ev_per_angstrom": 0.025, "relaxed_positions_of_atoms_that_moved_over_0.15_angstrom": {"Ge1": [7.01, 2.41, 7.51], "Ge2": [1.22, 11.7, 0.23], "Ge3": [5.85, 2.89, 2.19], "Ge5": [9.58, 8.51, 2.67], "Ge8": [7.17, 4.66, 4.29], "Ge9": [0.92, 6.07, 7.38], "Ge10": [3.84, 0.55, 3.27], "Ge11": [1.72, 1.7, 10.83], "Ge15": [4.13, 4.7, 3.71], "Ge16": [9.33, 2.8, 5.65], "Ge18": [7.31, 6.16, 11.33], "Ge19": [8.53, 10.98, 1.0], "Ge22": [4.81, 1.28, 11.37], "Ge23": [10.22, 5.56, 1.4], "Ge24": [10.97, 8.18, 5.77], "Ge25": [3.82, 10.5, 8.24], "Ge27": [9.02, 2.16, 10.14], "Ge28": [11.23, 3.18, 3.37], "Ge29": [7.64, 5.28, 8.3], "Ge31": [5.37, 11.57, 1.56], "Ge32": [1.69, 9.93, 5.87], "Ge33": [0.81, 13.88, 2.26], "Ge34": [10.7, 4.13, 8.22], "Ge35": [6.94, 8.0, 4.23], "O36": [7.73, 2.47, 9.1], "O37": [2.61, 1.23, 2.2], "O38": [5.63, 6.46, 11.76], "O39": [-1.48, 3.22, 10.19], "O40": [10.31, 8.61, 4.23], "O41": [7.29, 3.55, 2.94], "O42": [8.52, 4.32, 5.34], "O43": [4.44, 11.95, 2.99], "O44": [6.69, 4.13, 7.38], "O45": [4.83, 12.88, 0.54], "O46": [6.25, 2.34, 0.58], "O47": [2.02, 10.18, 0.22], "O48": [10.53, 2.99, 6.92], "O50": [10.01, 2.19, 4.17], "O51": [0.24, 9.35, 6.64], "O52": [3.21, 0.36, 8.46], "O53": [7.83, 8.61, 2.85], "O56": [11.61, 11.43, -0.93], "O57": [2.52, 8.65, 5.02], "O58": [0.29, 3.56, 5.15], "O59": [2.93, 3.56, 4.25], "O60": [3.41, 2.15, 10.84], "O61": [9.38, 5.24, 8.16], "O62": [4.83, 10.11, 0.8], "O63": [5.25, 8.35, 4.04], "O64": [5.16, 11.62, 8.02], "O65": [12.07, 2.6, 1.91], "O66": [4.67, 4.19, 2.13], "O68": [3.43, 6.3, 3.66], "O70": [11.24, 4.93, 0.11], "O71": [1.01, 2.89, 11.89], "O72": [2.57, 10.82, 7.07], "O73": [4.36, 8.91, 7.83], "O75": [2.49, 2.58, 6.87], "O76": [0.35, 13.75, 3.97], "O77": [5.5, 4.55, 4.81], "O78": [7.08, 11.42, 1.87], "O79": [9.15, 2.62, 11.83], "O81": [3.25, 10.67, 9.86], "O85": [9.75, 9.99, 1.76], "O87": [2.08, 5.22, 6.42], "O90": [7.27, 5.07, 9.98], "O91": [11.72, 14.0, 0.18], "O92": [10.46, 4.66, 2.88], "O93": [1.21, 11.16, 4.74], "O94": [0.9, 12.14, 1.89], "O95": [-2.52, 0.54, 10.38], "O96": [11.67, 6.58, 5.84], "O97": [8.09, 1.76, 6.31], "O98": [5.23, 1.61, 3.21], "O99": [8.53, 5.43, 0.94], "O100": [12.2, 5.0, 8.17], "O101": [2.07, 12.97, -0.61], "O102": [9.39, 12.49, 0.78], "O103": [3.1, 0.38, 4.85], "O104": [7.47, 6.35, 4.07], "O106": [5.61, 1.42, 7.32], "O107": [10.41, 7.25, 1.79], "Ir108": [11.55, 3.01, 0.01]}}, {"charge": "−1", "unpaired_electrons": 2, "carriers": "on or beside the defect", "lowest_of_the_charges_tried_at_fermi_levels": "above 4.07 eV and below 4.84 eV", "formation_energy_in_r2scan_ev": 7.64, "correction_included_in_hse06_ev": 0.15, "bonds_of_the_added_Ir": "O at 1.88, O at 1.93, O at 2.00, O at 2.01 Å", "atoms_with_most_spin": [{"atom": "Ir108", "spin": 1.43}, {"atom": "O79", "spin": 0.23, "from_the_added_atom_angstrom": 1.9, "bonds": "Ge at 1.75, Ir at 1.88 Å"}, {"atom": "O70", "spin": 0.13, "from_the_added_atom_angstrom": 1.9, "bonds": "Ge at 1.73, Ir at 1.93 Å"}, {"atom": "O65", "spin": 0.1, "from_the_added_atom_angstrom": 2.0, "bonds": "Ge at 1.77, Ir at 2.00, Ge at 2.12 Å"}], "unpaired_electrons_tried_in_either_method": [0, 2, 4], "starts": {"HSE06": 2, "r²SCAN": 15}, "largest_force_ev_per_angstrom": 0.029, "relaxed_positions_of_atoms_that_moved_over_0.15_angstrom": {"Ge1": [7.46, 2.11, 7.56], "Ge2": [1.1, 11.43, 0.37], "Ge8": [6.77, 4.72, 4.0], "Ge10": [3.93, 0.78, 3.31], "Ge11": [1.58, 1.17, 10.84], "Ge13": [7.32, 8.89, 10.18], "Ge14": [2.98, 9.57, 11.52], "Ge16": [9.06, 2.83, 5.17], "Ge17": [10.55, 12.84, -0.07], "Ge18": [7.36, 5.99, 11.38], "Ge20": [4.7, 7.22, 10.72], "Ge25": [3.85, 10.43, 8.42], "Ge27": [9.96, 2.11, 9.42], "Ge28": [11.35, 3.27, 3.39], "Ge29": [7.75, 5.11, 8.4], "Ge33": [0.9, 13.93, 2.19], "Ge34": [10.58, 4.27, 7.44], "O36": [8.24, 1.98, 9.12], "O37": [2.74, 1.37, 2.2], "O38": [5.67, 6.28, 11.81], "O39": [-1.29, 2.64, 8.35], "O41": [6.73, 4.27, 2.32], "O42": [7.47, 3.33, 4.72], "O43": [4.57, 12.2, 2.98], "O44": [7.04, 3.82, 7.46], "O45": [5.0, 12.67, 0.22], "O47": [1.78, 9.83, 0.24], "O48": [9.82, 4.25, 5.88], "O49": [8.12, 7.46, 10.8], "O50": [10.0, 2.24, 3.84], "O53": [7.76, 8.47, 2.94], "O54": [1.04, 1.63, 9.24], "O56": [11.38, 11.32, -0.39], "O59": [2.76, 3.53, 4.23], "O60": [3.15, 1.89, 10.98], "O61": [9.48, 5.16, 8.45], "O64": [5.2, 11.54, 8.31], "O65": [12.43, 2.9, 2.04], "O69": [5.66, 1.0, 9.86], "O70": [11.57, 5.32, 0.48], "O71": [0.54, 1.81, 12.1], "O75": [2.48, 2.8, 7.06], "O76": [0.58, 13.83, 3.95], "O77": [5.12, 4.89, 4.5], "O79": [10.46, 3.47, 10.4], "O81": [3.19, 10.4, 10.01], "O82": [7.79, 9.25, 8.55], "O84": [5.6, 8.68, 10.37], "O86": [4.34, 6.38, 9.21], "O88": [3.21, 7.84, 11.38], "O89": [7.27, 6.64, 7.7], "O90": [7.2, 4.89, 10.03], "O91": [11.14, 13.68, 1.31], "O92": [10.55, 4.81, 3.06], "O94": [1.37, 12.19, 1.89], "O95": [-1.62, 0.65, 10.58], "O97": [8.62, 1.61, 6.34], "O98": [5.24, 1.94, 3.14], "O101": [1.92, 12.43, -0.84], "O102": [8.89, 12.58, 0.37], "O103": [3.29, 0.53, 4.92], "O104": [7.53, 6.22, 4.43], "O105": [7.69, 10.3, 11.07], "O106": [6.1, 1.08, 7.23], "O107": [10.37, 7.45, 2.01], "Ir108": [12.0, 3.47, 0.18]}}, {"charge": "−2", "unpaired_electrons": 1, "carriers": "on or beside the defect", "lowest_of_the_charges_tried_at_fermi_levels": "above 4.84 eV", "formation_energy_in_r2scan_ev": 11.48, "correction_included_in_hse06_ev": 0.83, "bonds_of_the_added_Ir": "O at 1.94, O at 1.97, O at 2.00, O at 2.09, Ge at 2.44 Å", "atoms_with_most_spin": [{"atom": "Ir108", "spin": 0.74}, {"atom": "O79", "spin": 0.11, "from_the_added_atom_angstrom": 1.9, "bonds": "Ge at 1.73, Ir at 1.94 Å"}], "unpaired_electrons_tried_in_either_method": [1, 3], "starts": {"HSE06": 1, "r²SCAN": 14}, "largest_force_ev_per_angstrom": 0.037, "relaxed_positions_of_atoms_that_moved_over_0.15_angstrom": {"Ge1": [7.38, 2.24, 7.55], "Ge2": [1.13, 11.56, 0.23], "Ge3": [5.57, 3.04, 1.94], "Ge8": [6.9, 4.7, 4.0], "Ge10": [4.08, 0.73, 3.33], "Ge11": [1.61, 1.14, 10.64], "Ge12": [1.59, 12.93, 4.89], "Ge14": [2.97, 9.66, 11.42], "Ge16": [9.2, 2.9, 5.34], "Ge17": [10.53, 12.95, -0.02], "Ge28": [11.26, 3.33, 3.21], "Ge33": [1.17, 14.19, 1.98], "O36": [7.9, 1.96, 9.17], "O37": [3.03, 1.46, 2.17], "O42": [7.61, 3.48, 4.95], "O45": [4.87, 12.66, 0.3], "O47": [1.77, 9.93, 0.12], "O49": [8.11, 7.58, 10.81], "O50": [9.98, 2.3, 3.93], "O52": [3.37, 0.4, 8.15], "O53": [7.79, 8.48, 2.91], "O54": [1.03, 1.62, 9.06], "O56": [11.38, 11.43, -0.29], "O58": [0.2, 3.39, 5.2], "O59": [2.88, 3.53, 4.23], "O60": [3.24, 1.8, 10.66], "O64": [5.23, 11.55, 8.05], "O65": [12.67, 2.96, 2.05], "O66": [4.22, 4.19, 1.9], "O67": [1.05, 0.31, 6.51], "O69": [5.67, 0.71, 9.86], "O70": [11.33, 5.07, 0.49], "O71": [0.79, 1.79, 11.98], "O75": [2.45, 2.77, 6.92], "O76": [0.7, 13.8, 3.72], "O77": [5.24, 4.93, 4.46], "O78": [6.91, 11.14, 1.81], "O79": [9.16, 3.05, 11.35], "O81": [3.33, 10.52, 9.95], "O82": [7.78, 9.37, 8.54], "O83": [9.8, 8.23, 7.06], "O88": [3.16, 7.93, 11.22], "O91": [11.21, 14.09, 1.12], "O92": [10.56, 5.0, 3.24], "O94": [1.5, 12.39, 1.68], "O95": [-1.9, 0.66, 10.6], "O97": [8.69, 1.71, 6.51], "O98": [5.45, 1.84, 3.22], "O99": [8.6, 5.69, 1.14], "O101": [1.84, 12.39, -1.14], "O102": [8.95, 12.63, 0.65], "O103": [3.34, 0.47, 4.9], "O104": [7.61, 6.25, 4.38], "O106": [5.98, 1.27, 7.17], "Ir108": [11.15, 3.13, 0.78]}}]}